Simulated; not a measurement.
{"formula": "U2SbO2", "space_group": "I4/mmm", "property": "magnetic ground state among collinear orders", "method": {"name": "r²SCAN", "program": "dft", "known_error": "On compounds of Ce, Yb and the actinides in our tests, it told rightly whether a magnet has a net moment or is an antiferromagnet in 29 of 41, and gave moments to 30 of 43 that have no magnetic order. Its competing phases and elements may have used any of our builds. Put on one zero, their energies agreed within 0.13 meV per atom in nine of ten, but about one magnetic run in fifty ended in another state."}, "notes": ["The moments are spins alone, and a site's is that within a sphere whose radius is about 0.4 of its atom's shortest bond.", "The values with spin–orbit coupling rest on a further run, with no atom moved and the spins started along c. All the others leave it out. A small change in an actinide's spin doesn't show that the coupling matters little.", "The polarisation is averaged over about 0.1 eV.", "A partly filled 5f shell has several states in r²SCAN, and a calculation can end in one that is up to 0.1 eV per atom above the lowest, with another gap and another ranking of the magnetic orders. In our tests, r²SCAN's volumes for metals with moments on uranium ran from 4% too small to 7% too large.", "The moments on uranium are the spins alone, without the orbital moment, which opposes the spin and is usually as large or larger. The real moments on uranium, and their order, may be quite different, and in many such metals they vanish.", "The fillings of the 5f orbitals in these states weren't compared, so some of the difference between them may not be a coupling of the spins.", "Without a U, r²SCAN can turn an insulating oxide or halide with moments into a metal.", "r²SCAN can give a metal moments that are too large, or that the real one lacks, and can choose the wrong order."], "caution": "Some of these results are doubtful; see the notes after them.", "values": {"magnetic_order": "ferromagnetic", "kind_of_order_is_decided_in_this_method": true, "net_moment_μB_per_formula_unit": 5.0, "magnetisation_T": 0.6, "site_moments_μB": {"U": 2.0, "Sb": -0.1, "O": -0.05}, "spin_polarisation_at_fermi_level_percent": 100, "whole_band_gap_of_the_insulating_spin_eV": 1.07, "with_spin_orbit": {"sizes_of_spin_moments_μB": {"U": 1.92, "Sb": 0.15}, "net_spin_moment_μB_per_formula_unit": 4.77}, "without_it_on_the_same_k_points": {"sizes_of_spin_moments_μB": {"U": 2.0, "Sb": 0.1}, "net_spin_moment_μB_per_formula_unit": 5.0}, "list_of_orders_from_another_structure_or_filling": [{"order": "parallel spins", "energy_meV_per_magnetic_atom": 0}, {"order": "spins opposed in none of the U–U pairs at 3.76 Å, all at 3.80 Å and none at 3.90 Å", "energy_meV_per_magnetic_atom": 30}, {"order": "spins opposed in half of the U–U pairs at 3.76 Å, none at 3.80 Å and none at 3.90 Å", "energy_meV_per_magnetic_atom": 48}, {"order": "spins opposed in half of the U–U pairs at 3.76 Å, none at 3.80 Å and all at 3.90 Å", "energy_meV_per_magnetic_atom": 58}, {"order": "spins opposed in all of the U–U pairs at 3.76 Å, all at 3.80 Å and none at 3.90 Å", "energy_meV_per_magnetic_atom": 62}]}, "structure": {"cell": {"a": 3.922, "c": 12.698}, "sites": [["U", "4e", 0, 0, 0.3502], ["Sb", "2a", 0, 0, 0], ["O", "4d", 0, 0.5, 0.25]], "relaxed_in": "r²SCAN", "starting_structure": "a guess, made by putting other elements into another crystal's structure, and relaxing or resizing it with learned potentials"}, "ground_state": {"method": "r²SCAN", "program": "dft", "energy_above_hull_meV_per_atom": 0}, "notes_on_the_results": {"notes": ["By their coarse meshes of k-points, the list's energies can be several meV off.", "The runs in the list of orders had another structure, spin state or filling of the orbitals than the ground state, so their energies don't measure the coupling of its spins.", "This is the lowest state found from 20 collinear starts. The list's distances and energies, per U, are from rougher runs with fewer k-points, on one structure close to the final one. With the two compared states relaxed and with the full k-points, the best other state (spins opposed in 1/4 of the pairs at 3.76 Å, none at 3.80 Å and half at 3.90 Å) lies 27 meV per U higher. The list leaves out further states, from +81 up.", "Parallel spins gain 101 meV per U on leaving the crystal's symmetry, under which the electrons share a degenerate level's orbitals equally. That comes from filling some of those orbitals rather than others, together with the distortion, and mostly from the filling if the atoms hardly move.", "Spin–orbit coupling, which the search of orders leaves out, splits an f shell's levels by itself, so the real crystal may gain nothing by distorting.", "A distortion to a lower symmetry strains the crystal by up to 0.6% and shifts atoms by up to 0.01 Å, which is averaged out in the structure that is given. Before that averaging, U has 4 O (2 at 2.32 and 2 at 2.35 Å).", "It is a half-metal, with its gap in the minority spin. DFT can miss strong correlation in the 5f bands of uranium, so the real states at the Fermi level may be quite different."]}}